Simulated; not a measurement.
{"formula": "LaInAl", "space_group": "Immm", "property": "optical response and colour of a metal", "method": {"name": "r²SCAN", "program": "dft", "known_error": "In our tests on 21 metals, its reflectance near 633 nm missed the measured one by 4 percentage points in the median, but by 19 to 28 in copper, TiN and AuAl₂, and in an earlier test by 38 in VN."}, "notes": ["The spectrum is that of independent particles, without local fields or spin–orbit coupling. The free electrons' damping isn't calculated, but taken as 0.1 eV. The transitions between bands are smeared by 0.1 eV, and their lifetimes, which would smooth peaks and dips, are left out.", "A reflectance is a flat surface's at normal incidence, and the colour is that of its mirror reflection in daylight. They and ε are means over polarisations. The film is free-standing and has that mean ε, and the sunlight is AM1.5G. The sphere is far smaller than the wavelength, and a value for a range is a mean over photon energy.", "r²SCAN misplaces the f levels of La, so the transitions from or to them are unreliable.", "The lowest plasmon is taken as the first energy at which ε₁ rises through zero with an ε₂ under 2, or under 5 if that zero is sharp. The strongest peak of energy loss can lie far higher. Over 8 eV ε₁ often grazes zero, so the plasmon can be many eV wide, and another zero could have counted. Its energy hasn't been tested against measurement."], "caution": "The crystal's structure or ground state is in some doubt; see the notes after the results.", "structure": {"cell": {"a": 4.598, "b": 9.021, "c": 7.986}, "sites": [["La", "4g", 0, 0.2514, 0], ["In", "4i", 0, 0, 0.3255], ["Al", "4j", 0.5, 0, 0.1591]], "relaxed_in": "r²SCAN", "starting_structure": "a calculated one from the Alexandria database"}, "values": {"unscreened_plasma_energy_of_free_electrons_eV": 3.52, "least_unscreened_plasma_energy_over_polarisations_eV": 2.87, "polarisation_of_plasmon_and_onset": "along c", "lowest_plasmon_eV": 12.06, "interband_onset_eV": null, "reflectance_percent": {"450 nm": 45, "550 nm": 45, "633 nm": 47, "650 nm": 48}, "permittivity_at_633_nm": {"ε1": 2.6, "ε2": 16}, "interband_ε2": {"0.5 eV": 13, "0.75 eV": 9.8, "1 eV": 14, "1.25 eV": 22, "1.5 eV": 24, "2 eV": 15, "3 eV": 14, "5 eV": 9.2}, "colour_CIELAB": {"L*": 73, "a*": 2, "b*": -1, "C*": 2}, "sunlight_absorbed_by_an_opaque_piece_percent": 50, "daylight_through_a_10_nm_film_percent": 30, "width_of_hyperbolic_range_eV": 0.0, "absorption_of_a_small_sphere_in_water_um2_per_um3": {"400 to 700 nm": 15, "700 to 1350 nm": 5.2}, "mean_interband_ε2_from_800_to_2500_nm": 17}, "ground_state": {"method": "r²SCAN", "program": "dft", "energy_above_hull_meV_per_atom": 19, "magnetic_order": "none"}, "notes_on_the_results": {"notes": ["The free electrons' plasma energy is 3.52 eV (3.7 along a, 2.9 along b and 3.9 along c). The plasmon is given for light polarised along c, where the crystal conducts best. That polarisation's ε₁ first rises through zero at 0.75 eV, but with an ε₂ of 14 that is too damped to count as a plasmon. The lowest zero that is sharp, or has little loss, is the plasmon at 12.06 eV.", "Up to 8 eV, the mean ε₂ of the transitions between bands has a local peak of 28 at 1.4 eV. For light polarised along c, the ε₂ of the transitions between bands is already over 1 at 0.3 eV, the lowest energy that is looked at, so no onset is given. A clear window, in which it stays under 1 just above the plasmon, is looked for only where the plasmon lies under 5 eV.", "The absorption of a small sphere of it in water has no strong, clear peak between 0.5 and 5 eV, but rises to 55 μm² per μm³ by 5 eV. The sphere's plasmon needs ε₁ near −3.5 and a small ε₂.", "From 2.86 eV to 3.62 eV, ε₁ is negative for one polarisation and positive for another, and that is the widest of several such stretches. But to count as hyperbolic it has to be larger in size than ε₂ in both, and no such range is 0.05 eV wide. Within that stretch it comes nearest at 3.12 eV, where ε is −2.8 + 14i along a, 4.7 + 11i along b and −2.8 + 13i along c.", "The remaining notes are on the crystal's structure and ground state.", "The crystal's relaxation moved far from the starting structure."]}, "run_times": {"this_property": ["r²SCAN single point with independent-particle optics (6 atoms, 360 k-points, 98 bands, k·p interpolation between the k-points): 1.8 min on 4 vCPUs (AMD EPYC)."]}}